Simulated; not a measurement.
{"formula": "CaN2F2", "space_group": "C2/m", "property": "refractive index and optical absorption", "method": {"name": "r²SCAN+rVV10 by independent particles, moved to HSE06's gap, without excitons, local fields, phonons or spin–orbit coupling", "program": "dft", "known_error": "In our tests on 54 crystals with direct gaps over 1.2 eV, it missed the refractive index measured below the gap by 3% on average, while Abbe numbers were about a quarter too high, and absorption near the edge was often only half the measured."}, "notes": ["Local fields would lower the index and the absorption most for light polarised perpendicular to its layers. In our tests on four layered semiconductors, that index less the one within the layers was 0.2 to 0.6 too high, so a large birefringence may be half the real one, and a small one many times too small or of the wrong sign.", "The onsets rest on HSE06's gap, which is too narrow in such halides, and leave out excitons, which lower a real edge and so take back part of that error. In our tests on five, that gap lay from 1.5 eV under the measured edge of absorption to 0.3 above it.", "Coordinates of k are in the reciprocal axes of the conventional cell.", "The remaining notes are on the crystal's structure and ground state.", "The gap in r²SCAN+rVV10 is typically 20 to 30% too narrow, by our tests."], "structure": {"cell": {"a": 6.192, "b": 3.591, "c": 7.591, "beta": 99.43}, "sites": [["Ca", "2a", 0, 0, 0], ["N", "4i", 0.4417, 0, 0.4375], ["F", "4i", 0.3088, 0, 0.8754]], "relaxed_in": "r²SCAN+rVV10", "starting_structure": "a calculated one from the Alexandria database"}, "values": {"refractive_index_at_long_wavelengths": 1.4, "electronic_permittivity": 1.97, "refractive_index_at_589_nm": 1.41, "refractive_index_at_589_nm_by_polarisation": {"at 38° from a": 1.37, "along b": 1.38, "at 47° from c": 1.48}, "birefringence_at_long_wavelengths": 0.109, "birefringence_at_589_nm": 0.112, "abbe_number": 91, "onset_of_direct_absorption_at_1_per_μm_eV": 8.58, "onset_above_band_gap_eV": 0.12, "onset_of_direct_absorption_at_10_per_μm_eV": 8.78, "direct_absorption_at_589_nm_per_μm": 0, "efficiency_of_an_ideal_solar_cell_0.5_μm_thick_by_direct_absorption_percent": 0.0}, "ground_state": {"method": "r²SCAN+rVV10", "program": "dft", "energy_above_hull_meV_per_atom": 123, "magnetic_order": "none"}, "notes_on_the_results": {"notes": ["Every transition is moved up by 1.82 eV, which makes the least direct gap 8.58 eV, as in HSE06. The band gap in HSE06 is 8.46 eV, and without phonons nothing is absorbed between the two.", "The transition across r²SCAN+rVV10's least direct gap, at a point near k = (0.36, 0.46, 0.24), is weak: its Kane energy 2|p|²/m is 0.08 eV, as a mean over polarisations. The first transition at that point whose mean Kane energy is 1 eV or more lies 2.86 eV higher.", "Some polarisation reaches 1 per μm at 8.58 eV, and at 8.77 eV all of them do, a spread of 0.19 eV. The first polarisation lies at 47° from c and the last along b, 90° apart.", "Up to 16 eV, the mean ε₂, smoothed by 0.1 eV, has peaks of 0.50 at 9.3 eV, 0.30 at 10.0 eV, 4.5 at 12.1 eV and 4.1 at 14.4 eV."]}, "run_times": {"this_property": ["HSE06 single point with band energies (5 atoms, 81 k-points, bands at 8 k-points): 7 s on 16 vCPUs (AMD EPYC).", "r²SCAN+rVV10 single point with independent-particle optics (5 atoms, 200 k-points, 43 bands, k·p interpolation between the k-points): 18 s on 4 vCPUs (AMD EPYC).", "r²SCAN+rVV10 single point with independent-particle optics (5 atoms, 200 k-points, 1 k-point for the optics, 19 empty bands): 9 s on 4 vCPUs (AMD EPYC).", "Together these used 3.7 vCPU-minutes."]}}